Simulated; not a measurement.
{"formula": "Sr3InN", "space_group": "Pm-3m", "property": "electric field gradients and quadrupole couplings", "method": {"name": "r²SCAN+rVV10", "program": "dft", "known_error": "In our tests on 74 crystals, none a known magnet or with a U, 83 quadrupole couplings lay typically 10% from the measured ones, but small ones can be far off, and in four salts with nearly degenerate d orbitals Fe's Mössbauer splittings were mostly 1.6 to 3 times too large."}, "notes": ["The gradients are for atoms at rest. Vzz is the tensor's principal value of largest size. A coupling is the size of eQVzz/h, for the isotope's tabulated quadrupole moment Q (Stone, IAEA, INDC(NDS)-0833, 2021).", "Spin–orbit coupling is left out, which can move the gradients at and beside In. In our tests it moved some heavy elements' by next to nothing, and Bi's in Bi₂Se₃ by over half.", "The remaining notes are on the crystal's structure and ground state.", "r²SCAN+rVV10 can give a metal moments that are too large, or that the real one lacks, and can choose the wrong order."], "caution": "Some of these results are doubtful; see the notes after them.", "structure": {"cell": {"a": 5.256}, "sites": [["Sr", "3c", 0, 0.5, 0.5], ["In", "1a", 0, 0, 0], ["N", "1b", 0.5, 0.5, 0.5]], "relaxed_in": "r²SCAN+rVV10", "starting_structure": "a calculated one from the Alexandria database"}, "values": {"sites": {"Sr": {"Vzz_1e21_V_per_m2": -19.6, "asymmetry": 0.0, "Vzz_axis": "along ⟨100⟩ (towards a neighbouring N)", "isotope": "87Sr", "quadrupole_coupling_size_MHz": 145, "highest_NQR_line_MHz": 24.1}, "In": {"Vzz_1e21_V_per_m2": 12.0, "asymmetry": 0.0, "isotope": "115In", "quadrupole_coupling_size_MHz": 225, "highest_NQR_line_MHz": 37.5}, "N": {"Vzz_1e21_V_per_m2": -0.82, "asymmetry": 0.0, "isotope": "14N", "quadrupole_coupling_size_MHz": 0.403, "highest_NQR_line_MHz": 0.302}}}, "ground_state": {"method": "r²SCAN+rVV10", "program": "dft", "energy_above_hull_meV_per_atom": 52, "magnetic_order": "antiferromagnetic"}, "notes_on_the_results": {"notes": ["Among the atoms of Sr, Vzz lies along 3 different directions.", "At In and N, a coarser mesh of k-points may change the gradient by up to a quarter, or by 0.04 × 10²¹ V/m² where it is small.", "The gradients are those of the magnetic state, whose order, uneven filling of the orbitals or slight distortion can give a site a gradient or an asymmetry that the structure's symmetry forbids. Where it makes a site's atoms differ, the largest is given. Vzz runs from −19.6 to −18.1 at Sr. An NQR line leaves out the hyperfine field of that order, which would split it.", "The remaining notes are on the crystal's structure and ground state.", "In its magnetic order, a distortion strains the crystal by up to 1.2%, which is averaged out in the structure that is given."]}, "run_times": {"this_property": ["r²SCAN+rVV10 single point with electric field gradients, 2 runs (10 atoms, spin-polarised): 29 s (648 k-points) and 45 s (1,352 k-points) on 16 vCPUs (AMD EPYC)."]}}